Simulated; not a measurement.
{"formula": "Ag3NSeO3", "space_group": "R3c", "property": "point defect", "of": {"defect": "N on O's site"}, "method": {"name": "r²SCAN supercell at one k-point, searched from several starting structures in PBEsol, relaxed in VASP, given its energies by single points in our DFT code, corrected for its size, and set against HSE06's band edges", "program": "VASP 6.6.1 for the supercells' structures, with our DFT code for their energies, our DFT code for the band edges and the permittivity, and pydefect 0.10.1 for the correction", "known_error": "This sort of defect wasn't checked systematically, but donors' levels deeper than 0.1 eV were 0.4 eV from measured ones on average, and anion vacancies' 0.6 eV; formation energies were 0.5 eV off for Schottky and Frenkel pairs, nearly all in halides, and a like calculation of neutral oxygen vacancies was 0.8 eV off. All those tests but the oxygen vacancies' had VASP's energies for the supercells, and not our DFT code's. The cells weren't relaxed again in our DFT code, which would usually change the energies only slightly. A capture's relaxation and emission peak are more sensitive to that."}, "notes": ["Charges from +1 to −1 were calculated, in a supercell of 64 atoms whose images lie 10.5 Å apart. There, at one mean-value k-point, away from Γ, VASP relaxed nine defect structures with PBEsol, and then, with r²SCAN, the best at each charge that the defect held. A relaxation stops, often at its first step in the second functional, once it is predicted to gain under 4 meV more in the first or 8 meV in the second, and that gain is counted. One that runs out of steps may have up to 50 meV left. The size correction (after Kumagai and Oba) uses a static permittivity of 8.1 to 10.6 by axis.", "The remaining notes are on the crystal's structure and ground state.", "r²SCAN puts Cu's and Ag's filled d levels too high, so such a compound's gap is typically 0.8 to 1.5 eV too narrow, and can close."], "caution": "Some of these results are doubtful; see the notes after them.", "structure": {"cell": {"a": 8.462, "c": 11.555}, "sites": [["Ag", "18b", 0.0609, 0.2614, 0], ["N", "6a", 0, 0, 0.068], ["Se", "6a", 0, 0, 0.2174], ["O", "18b", 0.0733, 0.2086, 0.2726]], "relaxed_in": "r²SCAN", "starting_structure": "a measured one from the Crystallography Open Database"}, "values": {"host_band_gap_eV": 1.85, "stable_charges": null, "transition_levels": [{"charges": "0/-1", "above_valence_band_eV": 1.15, "below_conduction_band_eV": 0.71}], "formation_energy_with_fermi_level_at_valence_band_top_eV": {"+1": null, "0": 2.59, "-1": 3.73}, "formation_energy_with_fermi_level_in_mid_gap_eV": 2.59, "growth_for_these_energies": {"chemical_potentials_from_elements_at_0_K_eV": {"N": 0.0, "O": -0.99}, "in_equilibrium_with": ["the phases into which the crystal would decompose, in its place", "solid Ag₂SeO₃ from the Materials Project", "solid Ag₂Se from the Materials Project"]}, "unpaired_electrons": {"0": 1, "-1": 0}, "capture_of_a_carrier": {"charge_before": -1, "captures": "hole", "zero_phonon_line_eV": 1.14, "relaxation_energy_eV": 0.24, "mean_phonon_energy_meV": 43, "huang_rhys_factor": null, "classical_barrier_to_nonradiative_capture_eV": null, "emission_peak_if_radiative_eV": 0.9, "emission_width_at_300_K_eV": 0.29}}, "ground_state": {"method": "r²SCAN", "program": "our DFT code", "energy_above_hull_meV_per_atom": 327, "magnetic_order": "none"}, "notes_on_the_results": {"notes": ["Aligned by the mean electrostatic potential, HSE06's valence-band top lies 0.63 eV below r²SCAN's, and its conduction-band bottom 0.30 eV above r²SCAN's, whose gap is 0.93 eV with the supercell's settings. Unless it is said below, a deep level stays put while those edges move, so its depth changes by that edge's shift.", "The formation energies and levels are from single points in our DFT code with r²SCAN, at the same k-point, on the structures that VASP relaxed: the perfect cell's and the defect's at charges of +1, 0 and −1, and also as the trapped hole distorts it. The elements' energies are our DFT code's too, as the chemical potentials are. The structures, the spins, the orbitals that decide which states count and the relaxation that follows a capture are VASP's. So are r²SCAN's own gap and band edges above.", "At a charge of −1, it has 1 Se at 1.72 Å and 3 Ag at 2.13 to 2.33 Å, where O had 1 Se at 1.68 Å and 1 Ag at 2.18 Å. At a charge of 0, with one unpaired electron and 43% of the atoms' spin on one N and one Ag, it has 1 Se at 1.76 Å and 3 Ag at 2.14 to 2.32 Å, where O had 1 Se at 1.68 Å and 1 Ag at 2.18 Å.", "By these energies the crystal can't form from N₂ and O₂ at 1000 K and 1 bar (−1.03 eV for N and −1.10 eV for O), so, of the growths that its competing phases allow, the one that needs the least of those gases is taken, whether or not it is the best. These energies put the crystal 325 meV per atom above its competing phases of other formulas, so it is taken as level with them, which narrows the chemical potentials' range or fixes them.", "At a charge of −1 the defect can capture a hole from the valence-band top, which frees 1.14 eV. The atoms then move, by 4.5 amu^½ Å in mass-weighted distance, and give 0.24 eV to phonons, so the emission peaks at 0.90 eV. Of that relaxation, 0.14 eV is the correction for the cell's size, mostly for the ions' polarisation beyond it. The motion and its forces are only those within the cell. By the forces that set off that motion, the phonons' mean energy is 43 meV. That makes the band 0.24 eV wide at half its height in the cold, and 0.29 eV at 300 K. The classical barrier to capture and the Huang–Rhys factor are too sensitive to the small forces that were left on the initial structure to be given. Any error in HSE06's gap passes into these energies. Stiff modes rule the phonons' mean energy, and far softer ones the atoms' motion, so a Huang–Rhys factor made from that energy couldn't be trusted. In our tests in GaN, this method's emission peaks were 0.15 to 0.9 eV too low.", "No growth is in equilibrium with so unstable a crystal. Its own atoms' chemical potentials are on average 0.33 eV higher than those that are used, and one element's may be many times that, which would shift the formation energies, but not the levels.", "At a charge of +1, where it isn't stable, the last carriers may be the band's own, which only so small a cell holds near the defect. Only the nearest neighbours are listed, so longer bonds may be left out.", "With two or more holes, this defect may have a lower structure than the search found, since the atoms around it can then bond or move in more ways than were tried. So the values that this is likeliest to change aren't given, and the others are for the structures that were found."]}, "run_times": {"this_property": ["Our DFT code, r²SCAN single point, 6 runs: from 12 s (16 atoms, 50 k-points) to 59 s (64 atoms, 1 k-point, spin-polarised) on 4 vCPUs, summing to 4.2 min.", "Our DFT code, HSE06 single point (16 atoms, 80 k-points): 56 s on 16 vCPUs (AMD EPYC).", "Our DFT code, r²SCAN single point with band energies, 2 runs (16 atoms, 108 k-points): 10 s (bands at 4 k-points) and 26 s (bands at 14 k-points) on 4 vCPUs.", "Our DFT code, r²SCAN DFPT Γ-point phonons, permittivity and Born charges with their ground state (16 atoms, 108 k-points, further k-points of its own for the field's response): 1.9 min on 16 vCPUs (AMD EPYC).", "pydefect, finite-size charge corrections, 16 runs: 2 to 3 s each on 4 vCPUs, summing to 42 s.", "Its runs, timed or not, include those on the perfect crystal, and any on an element, but not those behind its hull of competing phases."]}}